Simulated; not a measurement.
{"film": "amorphous In–Si–Zn oxide (In:Si:Zn = 3:1:2)", "defect": "a proton", "series": "Protons in whole cells of amorphous oxides, from film to film", "method": "Plane-wave PAW DFT in our DFT code, at the one k-point (¼, ¼, ¼) and at the film's own fixed lattice. r²SCAN found the structures, with the middle of a smooth cutoff at 330 eV in the searches and then at 540 eV. HSE06, DD-PBE0 and HISS are single points at those structures, at 510 eV. DD-PBE0 has 1/ε∞ = 0.282 of exact exchange, by the film's calculated ε∞, and HISS is a double range-separated hybrid. An even number of electrons was relaxed without spin, and then tested for a lower magnetic state in r²SCAN, but not in the hybrids. \"HSE06, relaxed\" has each structure converged again in HSE06. The search alone was at the k-point (½, ½, ½). A site is named by the metals about its O in the perfect film. The proton was relaxed from three starts on every O, and from more on the lower ones, with no anneal of the film. The hydride was relaxed in holes throughout the cell, and again about the lowest. A minimum or a hop wasn't kept if its atoms that move over 0.5 Å are 20 or more, and form a chain across the cell, and so join their own images. A glass can relax for good when it's disturbed. So at low or limiting minima the defect was undone and the film relaxed, and any gain of over 0.05 eV was added back there, and at each minimum that is nearer to that film than to the first. That test can miss a gain, so a low site may still owe some of its depth to one. It can also find a gain that a form hadn't taken, which puts that form too high. At −1, H was also searched throughout the cell as a hydroxyl beside two electrons that metals trap, mostly by drawing two metals together as the O between them made way, or by making room for a lone pair on any Sn, Sb or Ge. That search was at (¼, ¼, ¼), and passed over any form whose undoing left the glass itself lower. Each such form has its own correction for images. It had no hops, so how fast it arises is unknown. Hops between those minima were then tried in rounds, the likeliest to carry the flow first, by nudged elastic bands or from guessed saddles, and each saddle was converged and relaxed down both sides. It gets the lesser of their gains, and lies no lower than either. A converged elastic band also joins its own ends, at its top, and a low one that failed to was run longer, with twice the images. A band can step over a narrow saddle or a gain, or pass through a minimum or a hop that spans the cell, and so may join its ends too low. The search paired only minima whose O lie within 3.5 Å in the perfect film, and tried at most two hops between two O. But the film can shift two O together, so a last stage also allowed pairs whose O lie further apart, and any hop that was guessed to be low. It tried those that were likely to lower the way across, in up to six rounds. The long-range barrier is the top of the lowest way that was found from a site to its own periodic image, over the cell's lowest site, without the zero-point energy. The diffusivity D is that of one defect in equilibrium on the whole periodic network, as the mean of three axes. The search aims at the lowest way in any direction, so D is often that of one channel, which repeats from cell to cell. Rates are from harmonic transition-state theory with quantum modes and no thermal expansion, times Skodje and Truhlar's tunnelling factor for a parabolic barrier. A prefactor is one saddle's rate divided by exp(−barrier/kT), so it includes the zero-point energy, which the barrier leaves out. Every method's rate has r²SCAN's prefactor, in which any other mode within 15 cm⁻¹ of zero counts as 15. The modes are the whole cell's, at the search's settings. A site's share of the time includes its vibrations' free energy, and a rate from the lowest site counts only for that site's share. Only the sites and saddles that matter most were converged at 540 eV, and have their own hybrids and modes. The rest keep the search's energies, moved as those moved on average, though a hybrid can reorder them by a few tenths of an eV. A step's free energy is never taken as lower than that of either end. Where unconverged minima more than halved D in that way, the weightiest were converged too. A missed hop would make D too low, and a missed deeper site too high. A real film also has rarer and deeper sites than one cell, and other defects that trap, so fewer defects should move more slowly there. A formation energy has the Fermi level at the same method's conduction edge, with the atoms at rest, counts O from ½O₂ and H from ½H₂, and has Kumagai and Oba's correction for a charge's images, as the mean over the cell's converged structures at that charge. The level is the Fermi level at which the lowest forms that were found at the two charges tie, wherever they lie in the cell. It's counted from that edge, so one in the gap is negative. D at the edge is for the Fermi level at the conduction edge, if the proton freely becomes the cell's lowest hydride or, where that was searched, its lowest hydroxyl beside two trapped electrons, which are assumed not to move. It counts H's own three modes in each. A hydride can in fact hop, which may raise it by several decades where the (+1/−1) level is in the gap, while a lower form at −1 would lower it. A metal counts as bonded to O and to H within 2.65 and 2.45 Å for In, 2.15 and 1.95 Å for Si and 2.5 and 2.25 Å for Zn. A bond to O is broken or made if it passes that by 0.15 Å on both sides.", "film's_making": "The film is modelled by 6 cubic and periodic cells of 145 atoms, with no surface and no hydrogen of their own. They're fully oxidised (In at +3, Si at +4, Zn at +2), so no cation dopes them, and they have no carriers. A learned potential cooled each from a melt, at 30 K/ps from 1,900 to 700 K, at no pressure. Its cations began mixed at random, and cells so small can't show whether they would separate. r²SCAN relaxed the cells to zero pressure, though a cube keeps a shear stress, mostly of 1 to 2 GPa, and aged them: it put a vacancy (neutral, and +2) or a proton at each O, or a hydride beside each metal atom, relaxed, undid that and relaxed again, and kept forms that were over 0.04 eV lower with no O–O or metal–metal bond. A wider search can still find lower ones. A sputtered or ALD film isn't made so, and its structure may differ.", "known_errors": "The following tests are of the same methods in amorphous In–Ga–Zn oxides, and not in this film. In six cells of different compositions, r²SCAN's search went on with more starts at every O and about 70% more hops, but within its limits on which minima it pairs. That moved the barrier by at most 0.04 eV (3%), and D at 300 °C by at most 0.4 of a decade. An anneal by a learned potential, of 32 ps at up to 900 K, then led to a deeper site in two, by 0.12 and 0.18 eV (9 and 15% of the barrier, and about a decade in D), or in all six, by up to 0.5, if changes that span the cell count. In 14 cells the lowest site and the two weightiest saddles were converged again in a cell eight times as large, in r²SCAN at the lower cutoff and with no new search. The heights of 27 saddles moved by 0.12 eV (root mean square; 9% of the mean barrier), and by up to 0.3, while 1 didn't converge. None of those cells was of lowered density. Some of a site's depth in a hybrid may be a gain of the film's that r²SCAN lacks. The remaining tests were of single hops in such films. At the full cutoff and with opposite finite differences, 12 hops' r²SCAN prefactors moved by 0.08 of a decade (root mean square; 20%), but the harmonic approximation itself wasn't tested. At the same structures, 31 r²SCAN barriers differed in VASP by 0.05 eV (root mean square; 6%). Against the RPA at the same structures, 36 barriers of defects with H were on average 12% lower in r²SCAN, and 7 to 8% in HSE06 and DD-PBE0, while HISS's scattered by 12%. For 24 of bare vacancies, the root mean square difference was 5% in HSE06 and DD-PBE0, 10% in r²SCAN and 14% in HISS.", "lab_check": "Nothing that this method gives for defects in this film has been checked against measurements. Against six measured amorphous oxides with Sn or Mg, HSE06's gaps were on average 31% too narrow, and HISS's and DD-PBE0's 12 and 15% off (root mean squares). What follows is of the same method in oxides of In, Ga and Zn alone. For H⁺ in crystalline In₂O₃, HSE06's diffusivity at 450 °C was 6 times the measured one, within our bar of 30 times, but its activation energy was 44% (0.21 eV) too high, which misses our bar of 25%. In amorphous InGaZnO₄, HSE06's diffusivity (a geometric mean of eight cells) was off from four measured ones by a factor of 12 (from the logarithms' root mean square), within the bar of 30, being about 12 times too low at 100 °C and 19 times too high at 400. Its activation energy was 54% (0.44 eV) over the slope through those four, which misses the bar of 25%, and the other methods' were 46 to 68% over. The search was widened after the first comparison, in which HSE06 had a factor of 14 and 61%. The four are from one study, by way of a later paper's figure, of films rich in H whose ratio we took to be 1:1:1, and don't lie on one line: deuterium's slope up to 200 °C is 0.89 eV, and H's from 300 °C is 1.29. In crystalline ZnO, where we set no bar as measured slopes disagree, HSE06's diffusivity at 300 °C was about 85 times two measured ones, which traps may lower. Models of films' anneals and transistors' drift that were built on like calculations have missed their tests against measurements.", "cell": {"name": "cell 3", "atoms": "In30 Si10 Zn20 O85", "side_Å": 12.24, "film's_density_g/cm³": 5.81, "defects_per_cm³": "5e+20"}, "search": "387 relaxations and 383 tried hops (23 of them in the last stage) gave 294 minima and 269 saddles that were kept. Of those, 7 sites and 18 tops were converged at 540 eV and kept, which in r²SCAN at 300 °C have 94% of the defect's time and 73% of the resistance. The main ones are given.", "lowest_sites": [{"site": "O 82 (In2Zn2)", "hydrogen": [{"nearest_O_Å": 0.997, "next_O_Å": 1.62, "between_those_O_Å": 2.6, "nearest_O's_metals": "In at 2.08 Å (5 O), In at 2.19 Å (5 O)", "Bader_charge_e": 0.62}], "film's_change": {"furthest_move": "Zn by 0.98 Å", "move_over_0.5_Å": "2 Zn and 1 O", "bonds_broken": "2 Zn–O", "bonds_made": "2 Zn–O"}, "over_the_lowest_eV": {"r²SCAN": 0.0, "HSE06": 0.0, "DD-PBE0": 0.0, "HISS": 0.06, "HSE06, relaxed": 0.0}, "share_of_the_defect's_time_in_r²SCAN": {"100 °C": "78%", "400 °C": "45%"}}, {"site": "O 82 (In2Zn2)", "hydrogen": [{"nearest_O_Å": 0.992, "next_O_Å": 1.69, "between_those_O_Å": 2.64, "nearest_O's_metals": "In at 2.08 Å (5 O), Zn at 2.11 Å (4 O), In at 2.60 Å (6 O)", "Bader_charge_e": 0.61}], "film's_change": {"furthest_move": "Zn by 0.89 Å", "move_over_0.5_Å": "1 Zn and 1 In", "bonds_broken": "1 Zn–O", "bonds_made": "1 In–O and 1 Zn–O"}, "over_the_lowest_eV": {"r²SCAN": 0.06, "HSE06": 0.04, "DD-PBE0": 0.03, "HISS": 0.05, "HSE06, relaxed": 0.04}, "share_of_the_defect's_time_in_r²SCAN": {"100 °C": "11%", "400 °C": "16%"}}, {"site": "O 91 (In2Zn2)", "hydrogen": [{"nearest_O_Å": 1.021, "next_O_Å": 1.48, "between_those_O_Å": 2.42, "nearest_O's_metals": "Zn at 2.11 Å (4 O), In at 2.17 Å (6 O), In at 2.26 Å (6 O)", "Bader_charge_e": 0.64}], "film's_change": {"furthest_move": "In by 0.97 Å", "move_over_0.5_Å": "1 In, 1 Zn and 1 O", "bonds_broken": "1 In–O and 1 Zn–O", "bonds_made": "1 In–O and 1 Zn–O"}, "over_the_lowest_eV": {"r²SCAN": 0.14, "HSE06": 0.05, "DD-PBE0": 0.02, "HISS": 0.0, "HSE06, relaxed": 0.07}, "share_of_the_defect's_time_in_r²SCAN": {"100 °C": "0%", "400 °C": "1%"}}], "lowest_way_across_in_r²SCAN": {"steps": 20, "sites": "O 99 (In3Zn), O 83 (SiZn), O 108 (In3), O 63 (In3), O 143 (InSiZn2), O 79 (In3Zn), O 140 (InZn3), O 91 (In2Zn2), O 61 (In4), O 99 (In3Zn)"}, "limiting_steps": [{"step": "the proton moves to another O", "top": "a saddle", "sites": ["In4", "In3Zn"], "H_moves_Å": 1.61, "film's_change": {"furthest_move": "In by 0.57 Å", "move_over_0.5_Å": "1 In", "bonds_broken": "1 In–O", "bonds_made": "1 In–O"}, "hydrogen": [{"nearest_O_Å": 1.135, "next_O_Å": 1.32, "between_those_O_Å": 2.42, "nearest_O's_metals": "Zn at 1.97 Å (4 O), In at 2.24 Å (5 O), In at 2.26 Å (6 O)", "Bader_charge_e": 0.59}], "atoms_within_3.5_Å_of_the_moving_H_xyz": "H 0.00 0.00 0.00; O -0.33 0.98 -0.47; O 0.21 -1.29 0.17; In -0.37 -0.65 -2.03; In -0.97 -0.81 1.96; In 1.74 1.79 -0.64; O 1.79 -0.62 -1.86; Zn -2.10 1.74 -0.05; O 2.60 0.55 0.81; O -2.53 -1.20 0.60; In 2.48 -1.48 0.14; O 0.81 -0.72 3.01", "imaginary_wavenumber_cm⁻¹": 603, "over_the_lowest_site_eV": {"r²SCAN": 1.21, "HSE06": 1.1, "DD-PBE0": 1.08, "HISS": 1.13, "HSE06, relaxed": 1.11}, "prefactor_from_r²SCAN's_lowest_site_THz": {"100 °C": 23.0, "200 °C": 16.0, "300 °C": 12.0, "400 °C": 10.0}, "share_of_the_network's_resistance_in_r²SCAN": {"100 °C": "22%", "400 °C": "11%"}, "sets_the_barrier_in": ["r²SCAN", "HSE06", "DD-PBE0", "HSE06, relaxed"]}, {"step": "the proton turns on its O", "top": "a saddle", "sites": ["In3"], "H_moves_Å": 2.55, "film's_change": {"furthest_move": "O by 0.61 Å", "move_over_0.5_Å": "1 O"}, "hydrogen": [{"nearest_O_Å": 0.965, "next_O_Å": 2.28, "between_those_O_Å": 2.97, "nearest_O's_metals": "In at 2.13 Å (5 O), In at 2.16 Å (6 O)", "Bader_charge_e": 0.55}], "atoms_within_3.5_Å_of_the_moving_H_xyz": "H 0.00 0.00 0.00; O -0.31 0.83 -0.37; In 1.31 0.19 1.81; O -0.45 -0.88 2.05; O 1.68 -1.43 0.57; In -1.50 0.02 -1.94; O 0.49 -0.83 -2.48; Zn -0.63 -2.48 0.82; In 0.42 2.86 -0.17; In 2.34 -1.14 -1.33; O 1.49 2.18 1.57; O -3.19 -0.33 -0.68; O -1.14 -3.07 -1.03", "imaginary_wavenumber_cm⁻¹": 553, "over_the_lowest_site_eV": {"r²SCAN": 1.34, "HSE06": 1.27, "DD-PBE0": 1.27, "HISS": 1.35, "HSE06, relaxed": 1.29}, "prefactor_from_r²SCAN's_lowest_site_THz": {"100 °C": 63.0, "200 °C": 66.0, "300 °C": 70.0, "400 °C": 74.0}, "share_of_the_network's_resistance_in_r²SCAN": {"100 °C": "11%", "400 °C": "15%"}}, {"step": "the proton turns on its O", "top": "a shallow minimum, from which the path falls with no saddle", "sites": ["In3Zn"], "H_moves_Å": 1.75, "film's_change": {"furthest_move": "O by 0.78 Å", "move_over_0.5_Å": "1 O", "bonds_broken": "1 In–O", "bonds_made": "1 In–O"}, "hydrogen": [{"nearest_O_Å": 0.974, "next_O_Å": 2.02, "between_those_O_Å": 2.74, "nearest_O's_metals": "Zn at 1.98 Å (4 O), In at 2.30 Å (6 O), In at 2.34 Å (6 O)", "Bader_charge_e": 0.56}], "atoms_within_3.5_Å_of_the_moving_H_xyz": "H 0.00 0.00 0.00; O -0.34 0.60 -0.68; O 0.27 -2.00 -0.10; In -0.91 -1.38 1.71; In -0.32 -1.21 -2.10; In 1.87 1.30 -0.99; Zn -2.15 1.29 -0.25; O 2.63 0.10 0.54; O 1.82 -0.94 -2.04; O -2.47 -1.65 0.34; O 0.86 -1.19 2.75; O -1.42 0.45 2.83; In 2.55 -1.94 -0.10", "over_the_lowest_site_eV": {"r²SCAN": 1.12, "HSE06": 1.02, "DD-PBE0": 1.0, "HISS": 1.04, "HSE06, relaxed": 1.03}, "share_of_the_network's_resistance_in_r²SCAN": {"100 °C": "12%", "400 °C": "8%"}}, {"step": "the proton moves to another O, with its O–H bond whole at the top", "top": "a saddle", "sites": ["In3", "InSiZn2"], "H_moves_Å": 1.86, "film's_change": {"furthest_move": "O by 0.42 Å"}, "hydrogen": [{"nearest_O_Å": 0.996, "next_O_Å": 1.83, "between_those_O_Å": 2.69, "nearest_O's_metals": "Si at 1.69 Å (4 O), In at 2.14 Å (6 O)", "Bader_charge_e": 0.64}], "atoms_within_3.5_Å_of_the_moving_H_xyz": "H 0.00 0.00 0.00; O -0.92 -0.29 -0.25; O 1.32 -0.32 1.23; O 1.12 1.15 -1.22; Si -0.81 -1.83 -0.94; In -1.84 0.26 1.61; In 2.47 -0.34 -0.61; O 0.36 -2.62 -0.12; O -0.39 1.84 1.89; In 0.66 2.68 0.15; O -0.48 -1.66 -2.46; In -0.30 1.42 -2.66; O -1.01 -1.95 2.16; O -1.09 2.84 -1.07; Zn 1.41 1.07 2.72; Si 0.09 -2.97 1.46; O -2.24 -2.46 -0.56", "imaginary_wavenumber_cm⁻¹": 451, "over_the_lowest_site_eV": {"r²SCAN": 1.11, "HSE06": 1.06, "DD-PBE0": 1.06, "HISS": 1.16, "HSE06, relaxed": 1.07}, "prefactor_from_r²SCAN's_lowest_site_THz": {"100 °C": 6.4, "200 °C": 6.4, "300 °C": 6.5, "400 °C": 6.6}, "share_of_the_network's_resistance_in_r²SCAN": {"100 °C": "4%", "400 °C": "3%"}, "sets_the_barrier_in": ["HISS"]}], "long-range_barrier_eV": {"r²SCAN": 1.21, "HSE06": 1.1, "DD-PBE0": 1.08, "HISS": 1.16, "HSE06, relaxed": 1.11}, "its_range_across_methods": {"eV": 0.13, "percent_of_their_mean": 11}, "that_barrier_plus_the_lowest_site's_formation_energy_eV": {"r²SCAN": 0.07, "HSE06": 0.18, "DD-PBE0": 0.6, "HISS": 0.54, "HSE06, relaxed": 0.25}, "level_(+1/−1)_between_the_lowest_forms,_with_H⁻_alone_at_−1,_from_the_conduction_edge_eV": {"r²SCAN": 0.75, "HSE06": 0.56, "DD-PBE0": 0.12, "HISS": 0.17, "HSE06, relaxed": 0.52}, "that_level_with_the_lower_of_H⁻_and_a_hydroxyl_beside_two_trapped_electrons_eV": {"r²SCAN": 0.54, "HSE06": 0.31, "DD-PBE0": -0.11, "HISS": -0.03, "HSE06, relaxed": 0.26}, "methods_agree_on_that_one's_sign": false, "note_on_it": "In r²SCAN it rests on a shallow trap, whose electrons the band may take in a larger cell.", "diffusivity": {"100 °C": {"log10_of_D_in_cm²/s": {"HSE06": -17.1, "DD-PBE0": -17.0, "HISS": -17.3, "HSE06, relaxed": -17.1}, "range_in_decades": 0.7, "log10_of_D_at_the_edge": {"HSE06": -17.1, "DD-PBE0": -19.6, "HSE06, relaxed": -17.1}, "proton's_over_deuteron's_in_r²SCAN": 1.4}, "200 °C": {"log10_of_D_in_cm²/s": {"r²SCAN": -14.3, "HSE06": -13.9, "DD-PBE0": -13.9, "HISS": -14.1, "HSE06, relaxed": -13.9}, "range_in_decades": 0.4, "log10_of_D_at_the_edge": {"r²SCAN": -14.3, "HSE06": -13.9, "DD-PBE0": -15.7, "HISS": -14.3, "HSE06, relaxed": -13.9}, "proton's_over_deuteron's_in_r²SCAN": 1.3}, "300 °C": {"log10_of_D_in_cm²/s": {"HSE06": -11.8, "DD-PBE0": -11.8, "HISS": -12.0, "HSE06, relaxed": -11.8}, "range_in_decades": 0.3, "log10_of_D_at_the_edge": {"HSE06": -11.8, "HSE06, relaxed": -11.8}, "proton's_over_deuteron's_in_r²SCAN": 1.3}, "400 °C": {"log10_of_D_in_cm²/s": {"r²SCAN": -10.5, "HSE06": -10.3, "DD-PBE0": -10.3, "HISS": -10.5, "HSE06, relaxed": -10.3}, "range_in_decades": 0.2, "log10_of_D_at_the_edge": {"r²SCAN": -10.5, "HSE06": -10.3, "DD-PBE0": -11.4, "HISS": -10.6, "HSE06, relaxed": -10.3}, "proton's_over_deuteron's_in_r²SCAN": 1.3}}, "Arrhenius_fit_of_D": {"activation_energy_eV": {"r²SCAN": 1.2, "HSE06": 1.13, "DD-PBE0": 1.12, "HISS": 1.14, "HSE06, relaxed": 1.13}, "log10_of_D0_in_cm²/s": {"r²SCAN": -1.6, "HSE06": -1.8, "DD-PBE0": -1.9, "HISS": -2.0, "HSE06, relaxed": -1.8}}, "notes": ["The defect was undone at 73 minima of charge +1, and the film gained under 0.05 eV at each."], "run_times": ["rough r²SCAN relaxations of a search, in our DFT code, 79 runs (145 atoms): 30 to 459 s each on 4 vCPUs (AMD EPYC, Intel Xeon).", "rough r²SCAN searches for saddles, from guesses or nudged elastic bands, with their descents, in our DFT code, 380 runs (146 atoms): 87 to 3,853 s each on 4 vCPUs (AMD EPYC, Intel Xeon).", "r²SCAN relaxation and single point, in our DFT code, 8 runs (146 atoms): 152 to 479 s each on 8 vCPUs (AMD EPYC, Intel Xeon).", "single points in HSE06, DD-PBE0, HISS, with the search for lower states, in our DFT code, 25 runs (146 atoms): 34 to 82 s each on one H100.", "HSE06 relaxation and single point, in our DFT code, 8 runs (146 atoms): 21 to 29 s each on one H100.", "the whole cell's rough r²SCAN force constants, by finite differences, in our DFT code, 24 runs (146 atoms): 95 to 158 s each on one H100.", "r²SCAN saddle search and single point, in our DFT code, 17 runs (146 atoms): 146 to 798 s each on 8 vCPUs (AMD EPYC, AMD EPYC 9755, Intel Xeon).", "HSE06 saddle search and single point, in our DFT code, 17 runs (146 atoms): 25 to 48 s each on one H100.", "the molecule H₂ in each method, in our DFT code (2 atoms): 59 s on one H200."]}